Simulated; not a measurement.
{"formula": "Hf4CoPt", "space_group": "I422", "property": "relaxed structure and formation energy", "method": {"name": "r²SCAN", "program": "our DFT code", "known_error": "On magnetic metals in our tests, it missed measured formation enthalpies by 0.08 eV per atom and volumes by 2% on average. Its competing phases and elements may have used any of our builds. Put on one zero, their energies agreed within 0.13 meV per atom in nine of ten, but about one magnetic run in fifty ended in another state."}, "notes": ["A learned potential took the relaxation's first steps, and DFT finished it. No distortion of lower symmetry was looked for, except any that an order of spins or orbitals brings, so the crystal may be unstable against one.", "The values with spin–orbit coupling rest on a further run, with no atom moved and the spins started along c. All the others leave it out. In our tests on six compounds, our DFT code and VASP differed by 0.01 eV per atom on average in the coupling's effect on the formation energy.", "The hull is built from a list of measured and predicted phases of these elements, in the same method. Most of those were relaxed by a learned potential and then loosely by DFT, which in a few left the potential's cell as it was.", "In our tests the cohesive energies of 22 transition metals missed by 0.4 eV per atom on average, and a compound carries its elements' errors in proportion.", "The states at the Fermi level are averaged over about 0.1 eV.", "The formation energy is relative to hcp Hf, ferromagnetic fcc Co (lower in r²SCAN than its usual form) and fcc Pt.", "Our list of phases has no other structure of this formula, so none was compared.", "r²SCAN puts the magnetic metals Cr, Fe and Co too low in energy beside many of their compounds, so one that has been made can seem unstable, most of all where that element is among its competing phases. In our tests, the formation energies of CoSb, Co₂P, Zr₂Co, HfCo₂, FeGe, FeSi and Cr₃Si lay about 0.1 to 0.2 eV per atom above measured ones, but those of Pt's alloys with Cr or Fe (CrPt₃, FePt, FePt₃ and Fe₃Pt) lay about as far below.", "r²SCAN can give a metal moments that are too large, or that the real one lacks, and can choose the wrong order."], "values": {"formation_energy_eV_per_atom": -0.49, "energy_above_hull_meV_per_atom": 70, "cohesive_energy_eV_per_atom": 6.47, "band_gap_eV": 0.0, "states_at_fermi_level_per_eV_per_atom": 0.75, "unenhanced_sommerfeld_coefficient_mJ_per_K2_per_mol_of_atoms": 1.77, "density_g_per_cm3": 14.12, "volume_Å3_per_atom": 18.97, "magnetic_order": "antiferromagnetic", "kind_of_order_is_decided_in_this_method": true, "net_moment_μB_per_formula_unit": 0.0, "formation_energy_with_spin_orbit_eV_per_atom": -0.502, "band_gap_with_spin_orbit_eV": 0.0, "states_at_fermi_level_with_spin_orbit_per_eV_per_atom": 0.77, "dimensions_of_bonding": 3, "is_polar": false, "nearest_neighbours_Å": {"Co–Pt": 2.74, "Hf–Co": 2.76}, "neighbours": {"Hf": "2 Co at 2.76 Å, 2 Pt at 2.76 Å and 11 Hf at 3.06 to 3.49 Å", "Co": "2 Pt at 2.74 Å and 8 Hf at 2.76 Å", "Pt": "2 Co at 2.74 Å and 8 Hf at 2.76 Å"}, "lowest_mixture_of_other_formulas": [{"formula": "Hf2Pt", "space_group": "Fd-3m", "share_of_atoms": 0.5, "formation_energy_eV_per_atom": -0.846, "structure_is_by_analogy": true}, {"formula": "HfCo", "space_group": "Pm-3m", "share_of_atoms": 0.333, "formation_energy_eV_per_atom": -0.412, "structure_is_from": "the Materials Project"}, {"formula": "Hf", "share_of_atoms": 0.167}], "energy_above_that_mixture_meV_per_atom": 70}, "structure": {"cell": {"a": 6.442, "c": 5.484}, "sites": [["Hf", "8j", 0.168, 0.668, 0.25], ["Co", "2a", 0, 0, 0], ["Pt", "2b", 0, 0, 0.5]], "relaxed_in": "r²SCAN", "before_relaxation": {"source": "a calculated one, made by putting other elements into a structure from the Materials Project or the Crystallography Open Database and relaxing it with the learned potential PET-OMat", "space_group": "I422", "cell": {"a": 6.508, "c": 5.384}, "sites": [["Hf", "8j", 0.1651, 0.6651, 0.25], ["Co", "2a", 0, 0, 0], ["Pt", "2b", 0, 0, 0.5]]}}, "run_times": {"relaxation_and_ground_state": ["The learned potential PET-OMat, first guess at the structure, which DFT may not use (6 atoms): 9 s on 4 vCPUs (AMD EPYC).", "Our DFT code, r²SCAN single point, 8 runs: from 12 s (6 atoms, 5×5×5 k-mesh, spin-polarised) to 92 s (12 atoms, 180 k-points, spin-polarised, light settings) on 4 vCPUs (AMD EPYC), summing to 5.1 min.", "Our DFT code, r²SCAN single point, 6 runs (spin-polarised): from 28 s (12 atoms, 180 k-points, light settings) to 67 s (24 atoms, 192 k-points) on 16 vCPUs (AMD EPYC), summing to 4.7 min.", "Our DFT code, r²SCAN relaxation, 3 runs (spin-polarised): from 13 s (6 atoms, 7×7×7 k-mesh, 5 steps) to 1.9 min (24 atoms, 192 k-points, 5 steps) on 16 vCPUs (AMD EPYC), summing to 2.9 min.", "Our DFT code, r²SCAN single point with band energies (24 atoms, 192 k-points, bands at 59 k-points, spin-polarised): 2.0 min on 16 vCPUs (AMD EPYC).", "Our DFT code, r²SCAN single point with density of states (24 atoms, 75 k-points, 600-point k-mesh for the density of states, spin-polarised): 1.8 min on 16 vCPUs (AMD EPYC).", "Our DFT code, r²SCAN+SOC single point with density of states (24 atoms, 75 k-points, 600-point k-mesh for the density of states): 3.1 min on 16 vCPUs (AMD EPYC).", "Together these used 4.2 vCPU-hours."]}}